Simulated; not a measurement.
{"formula": "SrAu2GaSn", "space_group": "P4/nmm", "property": "Mössbauer parameters", "of": {"nucleus": "119Sn"}, "method": {"name": "r²SCAN", "program": "dft", "known_error": "In our tests its isomer shifts missed 27 measured ones by 0.12 mm/s on average, and its splittings were typically a quarter off, and too large for tin(II)."}, "notes": ["The parameters are for atoms at rest. Velocities are for the γ ray of 23.87 keV. The splitting has the sign of eQVzz, for the excited level's tabulated quadrupole moment Q of −132 mb (Stone, IAEA, INDC(NDS)-0833, 2021).", "The isomer shift is against CaSnO₃ or SnO₂, from the density at the nucleus by a straight line that is fitted to the measured shifts of 27 sites. How well it ranks similar crystals hasn't been tested.", "Spin–orbit coupling is left out, which can move the gradients at and beside Au and Sn. In our tests it moved some heavy elements' by next to nothing, and Bi's in Bi₂Se₃ by over half."], "values": {"sites": {"Sn": {"isomer_shift_mm_per_s": 2.2, "quadrupole_splitting_mm_per_s": 1.07, "Vzz_1e21_V_per_m2": -12.9, "asymmetry": 0, "Vzz_axis": "along c"}}}, "structure": {"origin_choice": 2, "cell": {"a": 4.631, "c": 10.816}, "sites": [["Sr", "2c", 0.25, 0.25, 0.2364], ["Au", "2a", 0.75, 0.25, 0], ["Au", "2c", 0.25, 0.25, 0.6547], ["Ga", "2c", 0.25, 0.25, 0.8878], ["Sn", "2b", 0.75, 0.25, 0.5]], "relaxed_in": "r²SCAN", "starting_structure": "a calculated one from the Open Quantum Materials Database"}, "ground_state": {"method": "r²SCAN", "program": "dft", "energy_above_hull_meV_per_atom": 0, "magnetic_order": "none"}, "notes_on_the_results": {"notes": ["By Löwdin's projections, Sn's valence shell holds 1.52 s and 2.79 p electrons, of which the p orbital along the axis of Vzz holds 1.07 electrons, and the two across it 0.86 each on average. These counts move charge from anions to cations, so they compare only between sites with like neighbours, and to about 0.03 electron. In our tests such counts followed large changes of a gradient, but not always those of about 10%. In a few test crystals an s electron was worth about +3.6 mm/s of shift, and a p electron −0.4."]}, "run_times": {"this_property": ["r²SCAN single point with electric field gradients (10 atoms, 1,690 k-points): 21 s on 16 vCPUs (AMD EPYC).", "r²SCAN single point with electric field gradients (10 atoms, 784 k-points): 37 s on 4 vCPUs (AMD EPYC).", "r²SCAN single point (10 atoms, 384 k-points): 29 s on 4 vCPUs (AMD EPYC).", "Together these used 10 vCPU-minutes."]}}